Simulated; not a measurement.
{"formula": "SrLaAsTe", "space_group": "R3m", "property": "Seebeck coefficient against doping and temperature", "of": {"carriers": "holes"}, "method": {"name": "Boltzmann equation at a constant relaxation time, on HSE06's bands with spin–orbit coupling, as our own script fitted them to its levels and r²SCAN's", "program": "The DFT code and BoltzTraP2 26.3.1", "known_error": "In our tests on 16 doped crystals with gaps under 1 eV in r²SCAN, it missed 66 measured coefficients by 20 μV/K in the median, and nine in ten by under 70."}, "notes": ["BoltzTraP2 interpolated the bands from 199 k-points that symmetry leaves distinct, and misses further points near the edges by about 1 meV.", "Each mass is that of one parabolic band with as many holes and the same conductivity or Seebeck coefficient.", "The values without an axis are for grains of all orientations side by side.", "While one sign of carrier conducts, the coefficient depends on how the relaxation time changes with energy, and not on its length. The second set of values has scattering in proportion to the density of states, which in doped crystals missed measurements by more, nearly always falling short, and sometimes had the wrong sign.", "Doping only moves the Fermi level in the static crystal's bands, which is crude at 10²¹ per cm³. Phonon drag and polarons are left out, and whether the crystal can be so doped or so heated isn't calculated.", "The remaining notes are on the crystal's structure and ground state.", "Without spin–orbit coupling, a narrow gap in r²SCAN+rVV10 of a compound of Sb, Te, Hg or Tl can be too wide as well as too narrow.", "With spin–orbit coupling a gap in r²SCAN+rVV10 is usually too narrow, so it needn't be nearer the real one than the gap without."], "caution": "Some of these results are doubtful; see the notes after them.", "structure": {"cell": {"a": 4.511, "c": 22.513}, "sites": [["Sr", "3a", 0, 0, 0], ["La", "3a", 0, 0, 0.4833], ["As", "3a", 0, 0, 0.7485], ["Te", "3a", 0, 0, 0.241]], "relaxed_in": "r²SCAN+rVV10", "starting_structure": "a calculated one from the Alexandria database"}, "values": {"net_doping_per_cm3": [1e+18, 1e+19, 1e+20, 1e+21], "seebeck_coefficient_microvolt_per_K": {"300 K": [395, 214, 93, 29], "600 K": [523, 330, 162, 62], "900 K": [586, 400, 218, 96]}, "seebeck_coefficient_with_scattering_by_density_of_states_microvolt_per_K": {"300 K": [308, 131, 44, -4], "600 K": [425, 234, 88, -3], "900 K": [491, 302, 130, 8]}, "seebeck_coefficient_by_axis_microvolt_per_K": {"a": {"300 K": [387, 206, 92, 29], "600 K": [518, 325, 161, 65], "900 K": [584, 399, 218, 100]}, "c": {"300 K": [415, 234, 95, 28], "600 K": [535, 340, 164, 58], "900 K": [590, 404, 218, 86]}}, "conductivity_over_relaxation_time_1e18_per_ohm_m_s": {"300 K": [0.063, 0.6, 5.1, 34], "600 K": [0.053, 0.52, 4.8, 33], "900 K": [0.047, 0.46, 4.4, 31]}, "conductivity_over_relaxation_time_by_axis_1e18_per_ohm_m_s": {"a": {"300 K": [0.067, 0.63, 5.0, 34], "600 K": [0.054, 0.53, 4.7, 33], "900 K": [0.047, 0.46, 4.3, 31]}, "c": {"300 K": [0.053, 0.53, 5.4, 36], "600 K": [0.052, 0.52, 5.0, 34], "900 K": [0.048, 0.47, 4.5, 31]}}, "undoped_seebeck_coefficient_microvolt_per_K": {"600 K": -237, "900 K": -210}, "undoped_seebeck_coefficient_with_scattering_by_density_of_states_microvolt_per_K": {"600 K": 195, "900 K": 11}, "undoped_seebeck_coefficient_by_axis_microvolt_per_K": {"a": {"600 K": -231, "900 K": -213}, "c": {"600 K": -249, "900 K": -204}}, "undoped_conductivity_over_relaxation_time_1e18_per_ohm_m_s": {"600 K": 0.00011, "900 K": 0.0078}, "undoped_conductivity_over_relaxation_time_by_axis_1e18_per_ohm_m_s": {"a": {"600 K": 0.00011, "900 K": 0.0078}, "c": {"600 K": 0.0001, "900 K": 0.0078}}, "undoped_carriers_of_each_sign_per_cm3": {"600 K": 810000000000000.0, "900 K": 6.4e+16}, "fermi_level_below_the_valence_band_top_eV": {"300 K": [-0.05, 0.02, 0.13, 0.42], "600 K": [-0.17, -0.05, 0.11, 0.4], "900 K": [-0.32, -0.14, 0.06, 0.37]}, "conductivity_mass_in_electron_masses": {"300 K": [0.45, 0.47, 0.55, 0.82], "600 K": [0.53, 0.54, 0.58, 0.85], "900 K": [0.6, 0.61, 0.65, 0.91]}, "seebeck_mass_in_electron_masses": {"300 K": [0.46, 0.5, 0.71, 0.96], "600 K": [0.63, 0.65, 0.74, 1.1], "900 K": [0.74, 0.75, 0.81, 1.1]}, "highest_power_factor_over_relaxation_time_1e10_W_per_m_K2_s": {"300 K": 4.4, "600 K": 13, "900 K": 28}, "doping_at_that_power_factor_per_cm3": {"300 K": 1e+20, "600 K": 2e+20, "900 K": 1e+21}, "seebeck_coefficient_at_that_power_factor_microvolt_per_K": {"300 K": 93, "600 K": 120, "900 K": 96}, "with_a_coefficient_of_at_least_100_microvolt_per_K": {"highest_power_factor_over_relaxation_time_1e10_W_per_m_K2_s": {"300 K": 4.4, "900 K": 28}, "doping_at_that_power_factor_per_cm3": {"300 K": 8e+19, "900 K": 9e+20}, "seebeck_coefficient_at_that_power_factor_microvolt_per_K": {"300 K": 101, "900 K": 100}}, "gap_of_these_bands_eV": 1.12}, "ground_state": {"method": "r²SCAN+rVV10", "program": "dft", "energy_above_hull_meV_per_atom": 73, "magnetic_order": "none"}, "notes_on_the_results": {"notes": ["The bands are r²SCAN's, corrected by a fit to HSE06's own levels at 53 k-points. Near the edges the fit misses a point that is left out of it by about 2 meV, on average.", "The bands have a gap of 1.12 eV, against a gap of 0.98 eV in r²SCAN with spin–orbit coupling. HSE06 places f bands only roughly, so these results would be unreliable if the narrow f bands of La lay near a band edge, which this calculation doesn't tell.", "Within 0.3 eV of their top, the valence bands have maxima at Γ (one valley) and at Γ (one valley, 0.08 eV lower).", "The undoped crystal's own electrons and holes change the coefficient by 10 μV/K or more up to 10¹⁸ per cm³ at 900 K, and the second set's often at heavier doping and lower temperature too. Those values hang on the gap, and on giving electrons and holes the same relaxation time.", "The undoped values hang on the gap, and the coefficient above all on the assumption that electrons and holes have the same relaxation time. At 600 and 900 K the two sets disagree even in its sign, so the bands alone don't settle it. At 600 and 900 K they hold only for a perfect crystal, since a real one's defects can outnumber so few carriers. At 600 K the coefficient can be tens of μV/K off, since the sums count no state over 18 kT from the Fermi level. At 300 K the gap is too wide for the sums to give them.", "The highest power factor is sought among the dopings of 10¹⁷ to 10²¹ per cm³ that give the coefficient the carriers' own sign, and leave the Fermi level within 0.5 eV of the gap. At 900 K it is still rising at one of those limits. At 300 and 900 K its coefficient is under 100 μV/K in size, so the carriers' own conduction of heat would leave a poor thermoelectric."]}, "run_times": {"this_property": ["r²SCAN single point, 2 runs (4 atoms): 7 s (64 k-points) and 13 s (256 k-points) on 4 vCPUs (AMD EPYC).", "r²SCAN single point with band energies, 2 runs (4 atoms, 64 k-points): 7 s (bands at 8 k-points) and 10 s (bands at 68 k-points) on 4 vCPUs (AMD EPYC).", "r²SCAN+SOC single point with band energies, 3 runs (4 atoms, 64 k-points): from 11 s (bands at 3 k-points) to 24 s (bands at 35 k-points) on 4 vCPUs (Intel Xeon), summing to 51 s.", "r²SCAN+SOC single point with band energies, 2 runs (4 atoms, 64 k-points): 18 s (bands at 102 k-points) and 21 s (bands at 99 k-points) on 16 vCPUs (Intel Xeon).", "Gaussian-process model of a hybrid's correction to the bands, 3 runs: 2 to 4 s each on 4 vCPUs (Intel Xeon), summing to 8 s.", "HSE06+SOC single point with band energies, 2 runs (4 atoms, 64 k-points, light settings): 2.4 min (bands at 19 k-points) and 3.9 min (bands at 24 k-points) on 16 vCPUs (Intel Xeon).", "BoltzTraP2, band interpolation and Boltzmann transport (4 atoms, 8 bands, 199 irreducible k-points): 24 s on 4 vCPUs (Intel Xeon).", "BoltzTraP2, band interpolation and search for valleys (4 atoms, 8 bands, 199 irreducible k-points): 12 s on 4 vCPUs (Intel Xeon).", "Together these used 2.0 vCPU-hours."]}}